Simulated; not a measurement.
{"material": "amorphous SiO₂/largely crystalline HfO₂ with an oxide layer of Gd, at 3.6×10¹⁴ cations/cm²", "family": "thinner and thicker dipole layers between amorphous silica and largely crystalline hafnia", "design": {"dopant": "Gd", "codopant": null, "share": 50, "cations": 4}, "added_cations_1e14_per_cm2": {"Gd": 3.63}, "method": "Learned potentials made this structure. NEP89 quenched the two films, and PET-MAD relaxed them, and then, with every mass set to 25 u, melted the middle of the stack at 5000 K, held it at 3200 K for 4.5 ps, cooled it to 1400 K in 9 ps and then to 100 K, and relaxed it. r²SCAN in VASP at 420 eV (PAW, Γ point, dipole correction) then relaxed it for up to 12 steps, towards 0.12 eV/Å. Atoms tagged 0 stayed where the potentials put them, and those tagged 2 moved as one body. A threshold shift is the vacuum step of a blank, which is the same stack with a layer of HfO₂, less this stack's. The learned potential is poor for open 4f shells, so it melted Y in place of Gd, and only the DFT relaxation tells the two apart. There Gd is trivalent, with its 4f electrons held in the core, so their levels are left out of the gap. Our DFT code has no PAW file of Eu, Gd or Yb with 4f in the core, so VASP calculated these cells. The undoped ones are our DFT code's. The blank's layer has as many cations as this one. What HSE06 adds to the blank is taken from a blank with eight. No cell was tested for whether bonds still join the silica to the hafnia.", "check_against_measurements": "At this dose the method failed its check. With La, Al and Y, mean shifts from the blank were 0.165 V off, where predicting no shift gives 0.166, though the three came out in the measured order. From the stack with no layer, which wasn't the check's zero, they were 0.05 V off. The measured values were interpolated or scaled from other doses, and the other elements and quantities are unchecked at this one. Measured with Gd alone, in other stacks: about −0.35 V from a cap of unknown dose, though +0.11 V without the gate's silicon overlayer (Caraveo-Frescas et al., Applied Physics Letters, 2012).", "limits": "There is no silicon channel, gate metal or fixed charge, and the layer was put at the interface by hand. The potentials have no explicit long-range electrostatics. PET-MAD's energies favour large dipoles more than r²SCAN's do, so it probably exaggerates differences between layers. The slab's free faces can set its gap. The melt's height is fixed by an assumed volume for each oxide, which the added thickness mostly repeats.", "note": "This is one small glass. Its step scatters from glass to glass by 0.6 to 1.2 V, depending on the layer, so only the mean of many is a prediction. A state's shares are of its weight inside VASP's PAW spheres, and another division would give other shares.", "zero_of_the_shifts": "The blank only adds HfO₂ to HfO₂, which should shift nothing, yet its vacuum step lies 0.21 ± 0.05 V from that of the stack with no layer, for an unknown cause. So the zero of these shifts is unsure by about that much, and those from the blank were mostly more negative than the measured ones.", "threshold_shift_of_all_cells_V": {"mean": -0.266, "standard_error": 0.08, "cells": 127, "mean_from_the_stack_with_no_layer": -0.051}, "r2SCAN": {"vacuum_step_hafnia_less_silica_eV": -1.133, "slab_gap_eV": 4.0, "highest_filled_state_shares": {"O": 0.84, "Si": 0.0, "Hf": 0.07, "Gd": 0.09}, "lowest_empty_state_shares": {"O": 0.15, "Si": 0.0, "Hf": 0.85, "Gd": 0.0}, "threshold_shift_V": 0.213, "largest_force_left_eV_per_angstrom": 0.982, "dopants": {"Gd": {"effective_coordination_number": 4.38, "oxygen_bond_angstrom": 2.24, "share_of_its_oxygens_on_Si": 0.67, "share_of_its_oxygens_on_Hf": 0.47}}, "Si_O_Si_bridges": 42, "oxygens_on_one_Si": 12, "O_O_bonds": 0}, "structure_from_the_learned_potentials": {"cell_angstrom": [10.5, 10.5, 28.0], "elements": "O Si O Si O O O O O O Si O Si O O O O Si O Si O O O Si O O Si O O O O Si Si Si O O Si O Si O O O O O O O Si Si Si O Si O Si Si O Si O O O O Si O Si Si O O O O O O Si O O Hf O O Hf Hf Hf Hf O Hf O O Hf O Hf Hf Hf Hf O Hf O O O Hf O O Hf Hf O O O O O O O O O O O Hf Hf O O O O O Hf O Hf Hf O Hf Hf O O O Hf O O O O O O O Hf O O O O O O O O O O Gd Gd Gd O O O Gd", "tags": "0111001110100100101001000110011000001110001100011101000001111011111110112112122221121222211112211221122221221212112122212112111222211211111212111111111111", "positions_angstrom": [[3.092, 1.121, 7.67], [9.531, 7.892, 11.491], [5.224, 6.441, 9.878], [5.488, 8.005, 10.452], [2.183, 6.984, 5.879], [3.866, 6.94, 7.919], [2.114, 2.221, 9.661], [0.067, 7.084, 10.517], [4.896, 2.57, 10.528], [9.058, 6.115, 8.588], [2.928, 9.777, 10.804], [5.565, 9.463, 7.512], [1.804, 0.98, 8.635], [10.406, 4.368, 9.526], [3.583, 2.873, 5.856], [0.832, 9.074, 6.517], [9.408, 1.832, 10.308], [8.568, 6.41, 7.078], [1.899, 10.137, 9.558], [7.041, 9.083, 8.073], [3.903, 4.361, 8.153], [9.387, 4.61, 12.388], [1.005, 6.893, 8.19], [4.42, 4.039, 6.639], [9.868, 6.897, 6.188], [3.994, 5.677, 12.748], [7.533, 2.917, 15.223], [9.535, 0.22, 5.509], [8.294, 2.97, 8.138], [10.187, 0.841, 12.742], [4.158, 8.93, 10.187], [8.001, 0.454, 6.042], [0.483, 0.132, 6.244], [3.167, 1.306, 6.065], [6.786, 10.088, 5.304], [8.024, 4.979, 6.455], [2.867, 5.057, 11.824], [6.731, 4.901, 12.432], [10.364, 1.907, 14.054], [7.524, 7.674, 7.319], [7.779, 2.079, 5.863], [0.487, 0.898, 7.691], [6.765, 8.72, 9.622], [10.471, 3.238, 17.021], [7.997, 10.326, 7.571], [5.934, 3.531, 6.845], [3.774, 6.914, 6.275], [9.098, 3.302, 9.547], [3.328, 2.262, 10.788], [2.198, 9.034, 12.021], [7.532, 3.424, 6.787], [0.051, 6.492, 17.034], [3.947, 5.738, 9.026], [5.308, 9.598, 5.914], [4.627, 8.132, 5.563], [0.841, 7.464, 6.666], [4.285, 0.281, 5.497], [7.928, 4.041, 10.463], [5.82, 8.066, 12.012], [9.319, 9.518, 11.064], [9.083, 0.633, 11.432], [4.343, 5.45, 5.811], [0.023, 6.065, 9.245], [8.089, 5.209, 11.648], [0.651, 3.229, 13.655], [1.395, 5.441, 12.415], [2.896, 3.411, 11.854], [2.841, 5.517, 10.216], [7.631, 0.903, 12.064], [1.712, 0.873, 5.432], [0.234, 4.753, 13.262], [8.917, 2.187, 14.675], [3.672, 3.108, 20.689], [6.326, 8.119, 16.784], [10.352, 5.562, 14.585], [8.873, 8.354, 22.644], [9.431, 7.203, 15.166], [10.17, 3.103, 22.272], [2.258, 8.356, 21.171], [4.922, 3.104, 22.274], [6.393, 10.104, 20.882], [3.639, 10.207, 18.564], [5.023, 4.092, 17.582], [8.922, 6.602, 20.686], [8.639, 10.09, 18.485], [8.872, 1.356, 22.644], [10.169, 6.603, 22.272], [10.171, 10.102, 22.273], [7.506, 1.353, 21.168], [1.226, 4.831, 17.531], [2.482, 8.314, 19.073], [3.84, 2.939, 18.546], [7.273, 4.498, 15.032], [8.922, 10.102, 20.687], [3.624, 8.356, 22.647], [6.603, 5.04, 16.969], [10.088, 1.013, 18.11], [3.623, 4.86, 22.648], [2.257, 4.856, 21.172], [3.903, 6.722, 18.58], [2.186, 10.11, 17.067], [0.814, 4.854, 22.694], [3.623, 1.357, 22.646], [8.873, 4.855, 22.645], [1.144, 6.605, 20.883], [7.754, 9.777, 16.689], [8.923, 3.104, 20.686], [6.066, 8.353, 22.692], [7.635, 2.949, 16.878], [6.395, 3.103, 20.883], [2.542, 6.579, 17.084], [4.921, 10.103, 22.273], [1.199, 1.494, 17.091], [7.819, 4.817, 18.814], [6.065, 1.353, 22.695], [7.764, 7.988, 14.462], [1.144, 3.104, 20.885], [1.144, 10.106, 20.884], [7.508, 4.853, 21.168], [7.797, 1.372, 19.099], [2.256, 1.355, 21.172], [9.127, 6.63, 18.588], [7.695, 8.303, 19.036], [7.506, 8.354, 21.169], [1.282, 8.227, 17.312], [2.674, 4.877, 19.039], [0.401, 8.572, 15.482], [3.672, 10.105, 20.688], [4.92, 6.603, 22.272], [6.393, 6.603, 20.882], [3.673, 6.606, 20.688], [5.662, 6.464, 15.77], [4.807, 1.23, 18.282], [0.815, 8.354, 22.696], [6.451, 2.011, 14.4], [2.291, 1.382, 19.009], [8.97, 3.02, 18.466], [5.795, 6.494, 18.231], [10.341, 4.868, 18.949], [0.815, 1.353, 22.696], [2.458, 3.115, 17.049], [6.065, 4.852, 22.694], [5.486, 9.169, 15.286], [10.17, 8.551, 18.446], [3.342, 0.75, 11.442], [10.051, 7.997, 13.028], [0.784, 1.001, 15.044], [5.754, 6.603, 13.578], [7.054, 10.156, 14.495], [6.312, 2.72, 12.066], [8.092, 6.742, 16.817], [8.264, 6.815, 11.425], [4.724, 8.66, 17.958], [0.985, 9.554, 13.594]]}, "structure_after_r2SCAN": {"cell_angstrom": [10.5, 10.5, 28.0], "elements": "O Si O Si O O O O O O Si O Si O O O O Si O Si O O O Si O O Si O O O O Si Si Si O O Si O Si O O O O O O O Si Si Si O Si O Si Si O Si O O O O Si O Si Si O O O O O O Si O O Hf O O Hf Hf Hf Hf O Hf O O Hf O Hf Hf Hf Hf O Hf O O O Hf O O Hf Hf O O O O O O O O O O O Hf Hf O O O O O Hf O Hf Hf O Hf Hf O O O Hf O O O O O O O Hf O O O O O O O O O O Gd Gd Gd O O O Gd", "tags": "0111001110100100101001000110011000001110001100011101000001111011111110112112122221121222211112211221122221221212112122212112111222211211111212111111111111", "positions_angstrom": [[3.092, 1.121, 7.67], [9.452, 7.774, 11.273], [5.156, 6.473, 9.94], [5.428, 8.066, 10.418], [2.183, 6.984, 5.879], [3.866, 6.94, 7.919], [2.051, 2.226, 9.651], [0.094, 6.93, 10.485], [4.81, 2.491, 10.392], [9.058, 6.115, 8.588], [2.838, 9.756, 10.797], [5.565, 9.463, 7.512], [1.804, 0.98, 8.635], [10.49, 4.284, 9.347], [3.583, 2.873, 5.856], [0.832, 9.074, 6.517], [9.539, 1.672, 10.096], [8.568, 6.41, 7.078], [1.85, 10.13, 9.537], [7.041, 9.083, 8.073], [3.903, 4.361, 8.153], [9.033, 5.118, 12.887], [1.005, 6.893, 8.19], [4.42, 4.039, 6.639], [9.868, 6.897, 6.188], [3.578, 5.786, 12.628], [6.992, 2.477, 14.871], [9.535, 0.22, 5.509], [8.294, 2.97, 8.138], [9.894, 0.541, 12.515], [4.091, 8.955, 10.157], [8.001, 0.454, 6.042], [0.483, 0.132, 6.244], [3.167, 1.306, 6.065], [6.786, 10.088, 5.304], [8.024, 4.979, 6.455], [2.634, 4.998, 11.681], [6.49, 4.885, 12.048], [9.924, 1.694, 13.719], [7.524, 7.674, 7.319], [7.779, 2.079, 5.863], [0.487, 0.898, 7.691], [6.717, 8.727, 9.608], [9.912, 2.892, 16.653], [7.997, 10.326, 7.571], [5.934, 3.531, 6.845], [3.774, 6.914, 6.275], [9.223, 3.194, 9.485], [3.267, 2.221, 10.759], [2.102, 8.984, 11.982], [7.532, 3.424, 6.787], [-0.536, 6.298, 16.754], [3.947, 5.738, 9.026], [5.308, 9.598, 5.914], [4.627, 8.132, 5.563], [0.841, 7.464, 6.666], [4.285, 0.281, 5.497], [8.256, 3.881, 10.652], [5.764, 8.242, 11.991], [9.232, 9.343, 10.745], [8.977, 0.445, 11.094], [4.343, 5.45, 5.811], [0.055, 5.981, 9.178], [7.974, 5.234, 11.599], [0.218, 2.956, 13.155], [1.095, 5.188, 12.165], [2.888, 3.392, 11.815], [2.733, 5.468, 10.097], [7.477, 0.792, 11.535], [1.712, 0.873, 5.432], [0.095, 4.579, 13.236], [8.478, 2.175, 14.192], [3.051, 2.792, 20.258], [5.819, 7.767, 16.477], [10.694, 5.158, 14.756], [8.251, 8.039, 22.213], [9.098, 6.745, 14.782], [9.548, 2.787, 21.841], [1.637, 8.04, 20.74], [4.3, 2.788, 21.843], [5.772, 9.788, 20.451], [3.088, 9.892, 18.15], [4.467, 3.715, 17.193], [8.3, 6.287, 20.255], [8.056, 9.768, 18.092], [8.251, 1.041, 22.213], [9.548, 6.287, 21.841], [9.549, 9.787, 21.842], [6.885, 1.038, 20.737], [0.629, 4.564, 16.97], [1.926, 8.026, 18.681], [3.223, 2.645, 18.136], [6.434, 3.961, 14.566], [8.3, 9.787, 20.256], [3.002, 8.041, 22.216], [6.026, 4.666, 16.6], [9.493, 0.688, 17.732], [3.002, 4.544, 22.217], [1.636, 4.541, 20.741], [3.305, 6.405, 18.159], [1.628, 9.8, 16.646], [0.192, 4.538, 22.263], [3.002, 1.041, 22.216], [8.252, 4.54, 22.214], [0.523, 6.29, 20.452], [7.204, 9.361, 16.333], [8.302, 2.788, 20.255], [5.445, 8.037, 22.261], [7.154, 2.633, 16.488], [5.773, 2.787, 20.452], [1.952, 6.35, 16.67], [4.299, 9.787, 21.842], [0.637, 1.211, 16.792], [7.218, 4.471, 18.445], [5.444, 1.038, 22.264], [7.488, 7.508, 14.042], [0.522, 2.788, 20.454], [0.523, 9.79, 20.453], [6.886, 4.538, 20.738], [7.207, 1.057, 18.684], [1.635, 1.039, 20.741], [8.519, 6.296, 18.195], [7.058, 7.968, 18.603], [6.885, 8.039, 20.738], [0.668, 7.957, 17.042], [2.067, 4.582, 18.572], [-0.251, 8.318, 15.26], [3.051, 9.789, 20.257], [4.299, 6.287, 21.841], [5.772, 6.288, 20.45], [3.051, 6.291, 20.257], [5.129, 6.079, 15.491], [4.207, 0.933, 17.936], [0.194, 8.038, 22.265], [6.113, 1.387, 14.043], [1.708, 1.061, 18.608], [8.42, 2.695, 18.095], [5.199, 6.127, 17.871], [9.749, 4.56, 18.45], [0.194, 1.037, 22.265], [1.885, 2.818, 16.621], [5.444, 4.537, 22.263], [5.073, 8.55, 14.758], [9.567, 8.259, 18.179], [3.266, 0.725, 11.442], [9.88, 7.848, 12.837], [0.292, 0.839, 14.783], [5.408, 6.42, 13.389], [6.549, 9.567, 13.753], [6.21, 2.613, 11.957], [7.562, 6.298, 16.396], [8.146, 6.77, 11.11], [4.15, 8.35, 17.505], [0.814, 9.364, 13.584]]}, "run_times": ["melt and quench of 2 cells with the learned potential PET-MAD, 64 runs (154 atoms): 1,945 to 4,539 s each on 4 vCPUs (AMD EPYC, Intel Xeon).", "r²SCAN relaxation in VASP, 128 runs (154 atoms): 628 to 22,147 s each on 16 vCPUs (AMD EPYC, Intel Xeon).", "HSE06 single point in VASP, 4 runs (154 atoms): 990 to 1,889 s each on 16 vCPUs (AMD EPYC)."]}